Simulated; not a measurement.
{"formula": "Zr2IrAl3", "space_group": "P6_3/mmc", "property": "relaxed structure and formation energy", "method": {"name": "r²SCAN", "program": "dft", "known_error": "On alloys and other crystals with few anions or none in our tests, it missed measured formation enthalpies by 0.05 eV per atom and volumes by 1.5% on average. Its competing phases and elements may have used any of our builds. Put on one zero, their energies agreed within 0.13 meV per atom in nine of ten, but about one magnetic run in fifty ended in another state."}, "notes": ["A learned potential took the relaxation's first steps, and DFT finished it. No distortion of lower symmetry was looked for, except any that an order of spins or orbitals brings, so the crystal may be unstable against one.", "The values with spin–orbit coupling rest on a further run, with no atom moved and the spins started along c. All the others leave it out.", "The hull is built from a list of measured and predicted phases of these elements, in the same method. Most of those were relaxed by a learned potential and then loosely by DFT, which in a few left the potential's cell as it was.", "In our tests the cohesive energies of 22 transition metals missed by 0.4 eV per atom on average, and a compound carries its elements' errors in proportion.", "The states at the Fermi level are averaged over about 0.1 eV.", "The formation energy is relative to ω-Zr (lower in r²SCAN than its usual form), fcc Ir and fcc Al.", "Our list of phases has no other structure of this formula, so none was compared.", "r²SCAN can give a metal moments that are too large, or that the real one lacks, and can choose the wrong order."], "structure": {"cell": {"a": 5.298, "c": 8.409}, "sites": [["Zr", "4f", "1/3", "2/3", 0.0621], ["Ir", "2a", 0, 0, 0], ["Al", "6h", 0.833, 0.666, 0.25]], "relaxed_in": "r²SCAN", "before_relaxation": {"source": "a calculated one, made by putting other elements into a structure from the Materials Project or the Crystallography Open Database and relaxing it with the learned potential PET-OMat", "space_group": "P6_3/mmc", "cell": {"a": 5.305, "c": 8.455}, "sites": [["Zr", "4f", "1/3", "2/3", 0.0644], ["Ir", "2a", 0, 0, 0], ["Al", "6h", 0.8338, 0.6676, 0.25]]}}, "values": {"formation_energy_eV_per_atom": -0.838, "energy_above_hull_meV_per_atom": 11, "cohesive_energy_eV_per_atom": 5.72, "band_gap_eV": 0.0, "states_at_fermi_level_per_eV_per_atom": 0.53, "unenhanced_sommerfeld_coefficient_mJ_per_K2_per_mol_of_atoms": 1.24, "density_g_per_cm3": 7.4, "volume_Å3_per_atom": 17.03, "magnetic_order": "ferromagnetic", "kind_of_order_is_decided_in_this_method": true, "net_moment_μB_per_formula_unit": 1.42, "formation_energy_with_spin_orbit_eV_per_atom": -0.838, "band_gap_with_spin_orbit_eV": 0.0, "states_at_fermi_level_with_spin_orbit_per_eV_per_atom": 0.57, "dimensions_of_bonding": 3, "is_polar": false, "nearest_neighbours_Å": {"Ir–Al": 2.6, "Zr–Al": 3.04}, "neighbours": {"Zr": "9 Al (3 at 3.04 and 6 at 3.08 Å), 3 Ir at 3.10 Å and 4 Zr (1 at 3.16 and 3 at 3.23 Å)", "Ir": "6 Al at 2.60 Å and 6 Zr at 3.10 Å [icosahedron]", "Al": "2 Ir at 2.60 Å, 4 Al (2 at 2.64 and 2 at 2.65 Å) and 6 Zr (2 at 3.04 and 4 at 3.08 Å) [icosahedron]"}, "lowest_mixture_of_other_formulas": [{"formula": "Zr6Ir5Al7", "space_group": "P6_3/mcm", "share_of_atoms": 0.6, "formation_energy_eV_per_atom": -1.01, "structure_is_by_analogy": true}, {"formula": "ZrAl2", "space_group": "P6_3/mmc", "share_of_atoms": 0.4, "formation_energy_eV_per_atom": -0.607, "structure_is_from": "the Materials Project"}], "energy_above_that_mixture_meV_per_atom": 11}, "notes_on_the_results": {"notes": ["The relaxed crystal is itself among the listed phases, one from Alexandria."]}, "run_times": {"relaxation_and_ground_state": ["The learned potential PET-MAD, first guess at the structure, which DFT may not use (12 atoms): 9 s on 4 vCPUs (Intel Xeon).", "r²SCAN single point, 12 runs: from 6 s (12 atoms, 245 k-points, light settings) to 6.8 min (24 atoms, 432 k-points, spin-polarised) on 4 vCPUs, summing to 13 min.", "r²SCAN single point (48 atoms, 60 k-points, spin-polarised, light settings): 4 s on one H100 GPU.", "r²SCAN relaxation, 2 runs (spin-polarised): 23 s (12 atoms, 245 k-points, 4 steps) and 5.1 min (24 atoms, 90 k-points, 5 steps) on 4 vCPUs (Intel Xeon).", "r²SCAN relaxation, 3 runs (48 atoms, spin-polarised): from 60 s (54 k-points, 4 steps) to 2.5 min (216 k-points, 3 steps) on 16 vCPUs, summing to 5.4 min.", "r²SCAN single point, 2 runs (12 atoms, 245 k-points, spin-polarised, light settings): 29 to 67 s each on 4 vCPUs.", "r²SCAN single point with band energies (12 atoms, 864 k-points, bands at 112 k-points, spin-polarised): 2.8 min on 4 vCPUs (AMD EPYC 7R43).", "r²SCAN single point with density of states (12 atoms, 144 k-points, 1,152-point k-mesh for the density of states, spin-polarised): 36 s on 4 vCPUs (Intel Xeon Platinum 8488C).", "r²SCAN+SOC single point with density of states (12 atoms, 144 k-points, 1,152-point k-mesh for the density of states): 58 s on 4 vCPUs (AMD EPYC 9R45).", "Together these used 3.1 vCPU-hours and 4 s of an H100."]}}